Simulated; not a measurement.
{"formula": "SrRhO3", "space_group": "I4/mcm", "property": "band gap", "method": {"name": "HSE06, without phonons or spin–orbit coupling", "program": "The DFT code, with its own PAW data", "known_error": "In our one test on a magnet of a 4d or 5d metal HSE06's gap was about 2 eV wider than the measured one, and in 44 magnetic insulators of 3d metals it missed by 0.7 eV on average."}, "notes": ["An atomic sphere holds only a third to three quarters of a 4d or 5d ion's spin.", "The remaining notes are on the crystal's structure and ground state.", "Without a U, r²SCAN can turn an insulating oxide or halide with moments into a metal.", "r²SCAN can give a metal moments that are too large, or that the real one lacks, and can choose the wrong order."], "caution": "Some of these results are doubtful; see the notes after them.", "values": {"band_gap_eV": 0.44, "gap_type": "between opposite spins", "least_direct_gap_eV": null, "sizes_of_the_largest_moments_within_atomic_spheres_μB": {"Rh": 0.61, "O": 0.17}}, "structure": {"cell": {"a": 5.528, "c": 7.928}, "sites": [["Sr", "4b", 0, 0.5, 0.25], ["Rh", "4c", 0, 0, 0], ["O", "4a", 0, 0, 0.25], ["O", "8h", 0.1938, 0.6938, 0]], "relaxed_in": "r²SCAN", "starting_structure": "a calculated one from the Materials Project"}, "ground_state": {"method": "r²SCAN", "program": "dft", "energy_above_hull_meV_per_atom": 33, "band_gap_eV": 0.0, "magnetic_order": "ferromagnetic"}, "notes_on_the_results": {"notes": ["The valence top is in the minority spin, and the conduction bottom in the other.", "By itself the majority spin has a gap of 1.05 eV, and the minority spin one of 0.73.", "The band edges were sought over the whole zone, but the least direct gap wasn't.", "HSE06's state is the lowest that the DFT code found in a search among other orbitals, spin states and valences, in the ground state's cell and magnetic order.", "It lies 17 meV per atom below the state that HSE06 reaches without a search, which has no gap.", "Its electrons have less symmetry than the structure, which wasn't relaxed in that state.", "A distortion would probably widen the gap.", "The search can miss a lower state, and doesn't try orders of the charges or orbitals that need a larger cell.", "The gap is from a k-mesh of 125 points, and changes by under 1% on one of 343.", "HSE06 can hold up moments and open a false gap in a compound of a 4d or 5d metal that is really a metal, as many ruthenates and molybdates are.", "The remaining notes are on the crystal's structure and ground state.", "The crystal lies 33 meV per atom above another structure of this formula, one built by analogy with a form of CaRhO₃, in space group Cmcm.", "The Rh ions lie on a symmetry axis and, by a rough count from the net moment, may have their d level partly filled, and no run started from a Jahn–Teller distortion that alternates from ion to ion. So r²SCAN could have missed a gap that needs such a distortion, or an order of the orbitals or charges.", "The ground state leaves out spin–orbit coupling, which is strong on Rh, and can change or remove the moments, and with them the order and any gap."]}, "run_times": {"this_property": ["HSE06 single point (10 atoms, 5×5×5 k-mesh, spin-polarised): 74 s on 16 vCPUs (Intel Xeon).", "HSE06 search for a lower state of the electrons (10 atoms, 5×5×5 k-mesh, spin-polarised): 19 min on 16 vCPUs (Intel Xeon).", "HSE06 single point with a search for the band edges (10 atoms, 5×5×5 k-mesh, spin-polarised): 90 s on 16 vCPUs (Intel Xeon).", "HSE06 single point with a search for the band edges, on a denser k-mesh (10 atoms, 7×7×7 k-mesh, spin-polarised): 3.4 min on 16 vCPUs (Intel Xeon).", "Together these used 6.7 vCPU-hours."]}}